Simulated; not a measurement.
{"formula": "YAu7Zn5", "space_group": "Imm2", "property": "relaxed structure and formation energy", "method": {"name": "r²SCAN", "program": "dft", "known_error": "On alloys and other crystals with few anions or none in our tests, it missed measured formation enthalpies by 0.05 eV per atom and volumes by 1.5% on average. Its competing phases and elements may have used any of our builds. Put on one zero, their energies agreed within 0.13 meV per atom in nine of ten, but about one magnetic run in fifty ended in another state."}, "notes": ["A learned potential took the relaxation's first steps, and DFT finished it. No distortion of lower symmetry was looked for, except any that an order of spins or orbitals brings, so the crystal may be unstable against one.", "The values with spin–orbit coupling rest on a further run, with no atom moved. All the others leave it out.", "The hull is built from a list of measured and predicted phases of these elements, in the same method. Most of those were relaxed by a learned potential and then loosely by DFT, which in a few left the potential's cell as it was.", "In our tests the cohesive energies of 22 transition metals missed by 0.4 eV per atom on average, and a compound carries its elements' errors in proportion.", "The states at the Fermi level are averaged over about 0.1 eV.", "A label such as Au1 counts that element's sites, in the structure's order.", "The formation energy is relative to hcp Y (ferromagnetic in r²SCAN, unlike the real metal; the moments lower that metal by about 40 meV per Y atom), fcc Au and hcp Zn.", "Our list of phases has no other structure of this formula, so none was compared."], "values": {"formation_energy_eV_per_atom": -0.387, "energy_above_hull_meV_per_atom": 15, "cohesive_energy_eV_per_atom": 3.11, "band_gap_eV": 0.0, "states_at_fermi_level_per_eV_per_atom": 0.32, "unenhanced_sommerfeld_coefficient_mJ_per_K2_per_mol_of_atoms": 0.76, "density_g_per_cm3": 13.49, "volume_Å3_per_atom": 16.99, "magnetic_order": "none", "formation_energy_with_spin_orbit_eV_per_atom": -0.395, "band_gap_with_spin_orbit_eV": 0.0, "states_at_fermi_level_with_spin_orbit_per_eV_per_atom": 0.32, "dimensions_of_bonding": 3, "is_polar": true, "nearest_neighbours_Å": {"Zn–Zn": 2.6, "Au–Zn": 2.62, "Y–Au": 3.02}, "neighbours": {"Y": "10 Au at 3.02 to 3.28 Å and 6 Zn (4 at 3.42 and 2 at 3.43 Å)", "Au1": "6 Zn (2 at 2.73 and 4 at 2.74 Å), 7 Au (1 at 2.97, 2 at 3.35 and 4 at 3.40 Å) and 1 Y at 3.02 Å", "Au2": "4 Zn at 2.83 Å, 9 Au at 2.84 to 3.33 Å and 1 Y at 3.09 Å", "Au3": "4 Zn at 2.66 Å, 6 Au (2 at 2.81, 2 at 2.84 and 2 at 2.93 Å) and 2 Y at 3.28 Å [distorted icosahedron]", "Au4": "5 Zn (2 at 2.62, 1 at 2.69 and 2 at 2.73 Å), 5 Au at 2.81 to 3.35 Å and 2 Y at 3.17 Å", "Au5": "5 Zn (2 at 2.68, 1 at 2.80 and 2 at 2.81 Å), 8 Au at 2.93 to 3.40 Å and 1 Y at 3.15 Å", "Zn1": "4 Zn at 2.68 Å, 6 Au (2 at 2.69, 2 at 2.73 and 2 at 2.80 Å) and 2 Y at 3.43 Å [distorted icosahedron]", "Zn2": "3 Zn (1 at 2.60, 1 at 2.63 and 1 at 2.68 Å), 7 Au at 2.62 to 2.83 Å and 1 Y at 3.42 Å"}, "lowest_mixture_of_other_formulas": [{"formula": "YAu4Zn2", "space_group": "I4/mmm", "share_of_atoms": 0.538, "formation_energy_eV_per_atom": -0.548, "structure_is_by_analogy": true}, {"formula": "AuZn", "space_group": "P2_13", "share_of_atoms": 0.462, "formation_energy_eV_per_atom": -0.232, "structure_is_by_analogy": true}], "energy_above_that_mixture_meV_per_atom": 15}, "structure": {"cell": {"a": 5.228, "b": 9.299, "c": 9.084}, "sites": [["Y", "2a", 0, 0, 0], ["Au", "2a", 0, 0, 0.3319], ["Au", "2a", 0, 0, 0.6593], ["Au", "2b", 0, 0.5, 0.2821], ["Au", "4d", 0, 0.3088, 0.5217], ["Au", "4d", 0, 0.3387, 0.0045], ["Zn", "2b", 0, 0.5, 0.7445], ["Zn", "8e", 0.2483, 0.2505, 0.2641]], "relaxed_in": "r²SCAN", "before_relaxation": {"source": "a calculated one from the Alexandria database", "space_group": "Imm2", "cell": {"a": 5.321, "b": 9.384, "c": 9.171}, "sites": [["Y", "2a", 0, 0, 0], ["Au", "2a", 0, 0, 0.3315], ["Au", "2a", 0, 0, 0.6592], ["Au", "2b", 0, 0.5, 0.2801], ["Au", "4d", 0, 0.3109, 0.5209], ["Au", "4d", 0, 0.3362, 0.0056], ["Zn", "2b", 0, 0.5, 0.7457], ["Zn", "8e", 0.2488, 0.2507, 0.2639]]}}, "notes_on_the_results": {"notes": ["The AuZn in the mixture lies 10 meV per atom below a measured form, which is in space group Pm-3m (COD 1510322).", "No lower state came from starting with parallel spins."]}, "run_times": {"relaxation_and_ground_state": ["The learned potential PET-MAD, first guess at the structure, which DFT may not use (13 atoms): 17 s on 4 vCPUs (AMD EPYC).", "r²SCAN single point, 4 runs (13 atoms): from 20 s (45 k-points, spin-polarised) to 40 s (160 k-points, spin-polarised, light settings) on 4 vCPUs (AMD EPYC), summing to 1.9 min.", "r²SCAN single point (13 atoms, 384 k-points): 16 s on 16 vCPUs (AMD EPYC).", "r²SCAN relaxation, 2 runs (13 atoms): 16 s (160 k-points, 5 steps) and 19 s (384 k-points, 4 steps) on 16 vCPUs (AMD EPYC).", "r²SCAN single point with band energies (13 atoms, 256 k-points, bands at 228 k-points): 40 s on 16 vCPUs (AMD EPYC).", "r²SCAN single point with density of states (13 atoms, 144 k-points, 1,152-point k-mesh for the density of states): 31 s on 16 vCPUs (AMD EPYC).", "r²SCAN+SOC single point with density of states (13 atoms, 144 k-points, 1,152-point k-mesh for the density of states): 1.7 min on 16 vCPUs (AMD EPYC).", "Together these used 68 vCPU-minutes."]}}